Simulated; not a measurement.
{"formula": "CeEuAgSi3", "space_group": "Fmmm", "property": "relaxed structure and formation energy", "method": {"name": "r²SCAN", "program": "dft", "known_error": "On alloys and other crystals with few anions or none in our tests, it missed measured formation enthalpies by 0.05 eV per atom and volumes by 1.5% on average. Its competing phases and elements may have used any of our builds. Put on one zero, their energies agreed within 0.13 meV per atom in nine of ten, but about one magnetic run in fifty ended in another state."}, "notes": ["A learned potential took the relaxation's first steps, and DFT finished it. No distortion of lower symmetry was looked for, except any that an order of spins or orbitals brings, so the crystal may be unstable against one.", "The hull is built from a list of measured and predicted phases of these elements, in the same method. Most of those were relaxed by a learned potential and then loosely by DFT, which in a few left the potential's cell as it was.", "In our tests the cohesive energies of 22 transition metals missed by 0.4 eV per atom on average, and a compound carries its elements' errors in proportion.", "The states at the Fermi level are averaged over about 0.1 eV.", "A label such as Si1 counts that element's sites, in the structure's order.", "Our list of phases has no other structure of this formula, so none was compared.", "r²SCAN leaves the 4f electron of trivalent Ce at the Fermi level, which can make an insulator a metal. A partly filled 4f shell has several states in r²SCAN, and a calculation can end in one that is up to 0.1 eV per atom above the lowest. r²SCAN puts Eu's filled 4f levels too high, which narrows the gap of a compound of divalent Eu or closes it, and its volume can be 5% too small.", "r²SCAN can give a metal moments that are too large, or that the real one lacks, and can choose the wrong order.", "The moment on Ce is the spin alone, without the orbital moment, which opposes the spin and is usually larger."], "caution": "Some of these results are doubtful; see the notes after them.", "structure": {"cell": {"a": 8.348, "b": 8.686, "c": 14.52}, "sites": [["Ce", "8h", 0, 0.2425, 0], ["Eu", "8f", 0.25, 0.25, 0.25], ["Ag", "8i", 0, 0, 0.3324], ["Si", "8i", 0, 0, 0.1614], ["Si", "16n", 0.2452, 0, 0.0807]], "relaxed_in": "r²SCAN", "before_relaxation": {"source": "a calculated one from the Open Quantum Materials Database", "space_group": "Fmmm", "cell": {"a": 8.368, "b": 8.715, "c": 14.638}, "sites": [["Ce", "8h", 0, 0.2436, 0], ["Eu", "8f", 0.25, 0.25, 0.25], ["Ag", "8i", 0, 0, 0.3304], ["Si", "8i", 0, 0, 0.1605], ["Si", "16n", 0.2463, 0, 0.0807]]}}, "values": {"formation_energy_eV_per_atom": -0.64, "energy_above_hull_meV_per_atom": 0, "cohesive_energy_eV_per_atom": 4.48, "band_gap_eV": 0.0, "states_at_fermi_level_per_eV_per_atom": 0.6, "unenhanced_sommerfeld_coefficient_mJ_per_K2_per_mol_of_atoms": 1.43, "density_g_per_cm3": 6.11, "volume_Å3_per_atom": 21.94, "magnetic_order": "ferrimagnetic", "kind_of_order_is_decided_in_this_method": false, "net_moment_μB_per_formula_unit": 1.04, "dimensions_of_bonding": 3, "is_polar": false, "nearest_neighbours_Å": {"Si–Si": 2.34, "Ag–Si": 2.47, "Ce–Si": 3.15, "Eu–Ag": 3.24}, "neighbours": {"Ce": "10 Si (2 at 3.15, 4 at 3.16 and 4 at 3.30 Å) and 2 Ag at 3.31 Å", "Eu": "4 Ag at 3.24 Å and 8 Si at 3.28 Å", "Ag": "3 Si (2 at 2.47 and 1 at 2.48 Å), 4 Eu at 3.24 Å and 2 Ce at 3.31 Å", "Si1": "2 Si at 2.36 Å, 1 Ag at 2.48 Å, 2 Ce at 3.15 Å and 4 Eu at 3.28 Å", "Si2": "2 Si at 2.34 and 2.36 Å, 1 Ag at 2.47 Å, 4 Ce (2 at 3.16 and 2 at 3.30 Å) and 2 Eu at 3.28 Å"}, "lowest_mixture_of_other_formulas": [{"formula": "Ce2AgSi3", "space_group": "Imm2", "share_of_atoms": 0.5, "formation_energy_eV_per_atom": -0.663, "structure_is_by_analogy": true}, {"formula": "Eu2AgSi3", "space_group": "Fddd", "share_of_atoms": 0.5, "formation_energy_eV_per_atom": -0.593, "structure_is_from": "the Materials Project"}], "energy_above_that_mixture_meV_per_atom": -12}, "notes_on_the_results": {"notes": ["The formation energy is relative to fcc Ce, distorted bcc Eu (antiferromagnetic in r²SCAN), fcc Ag and diamond Si.", "The relaxed crystal is itself among the listed phases, one from OQMD.", "The magnetic order is undecided, since the lowest states are too close to rank with confidence."]}, "run_times": {"relaxation_and_ground_state": ["The learned potential PET-OMat, first guess at the structure, which DFT may not use (12 atoms): 10 s on 4 vCPUs (AMD EPYC).", "r²SCAN single point, 5 runs (12 atoms, spin-polarised): from 37 s (32 k-points) to 6.0 min (147 k-points, light settings) on 4 vCPUs (AMD EPYC), summing to 15 min.", "r²SCAN single point, 20 runs (spin-polarised): from 28 s (12 atoms, 6×6×6 k-mesh, light settings) to 34 min (24 atoms, 180 k-points) on 16 vCPUs (AMD EPYC), summing to 1.9 h.", "r²SCAN relaxation, 3 runs (spin-polarised): from 75 s (12 atoms, 147 k-points, 5 steps) to 15 min (24 atoms, 72 k-points, 4 steps) on 16 vCPUs (AMD EPYC), summing to 24 min.", "r²SCAN relaxation, 2 runs (24 atoms, 180 k-points, spin-polarised, 4 steps): 15 to 20 min each on 32 vCPUs (AMD EPYC).", "r²SCAN single point, 4 runs (24 atoms, 108 k-points, spin-polarised, light settings): 37 to 45 s each on 16 vCPUs (AMD EPYC), summing to 2.7 min.", "r²SCAN relaxation, with its SCF unconverged, 3 runs (24 atoms, spin-polarised): from 5.3 min (72 k-points) to 8.3 min (180 k-points) on 16 vCPUs (AMD EPYC), summing to 21 min.", "r²SCAN single point with band energies (24 atoms, 180 k-points, bands at 98 k-points, spin-polarised): 3.1 min on 16 vCPUs (AMD EPYC).", "Together these used 64 vCPU-hours."]}}